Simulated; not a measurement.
{"formula": "In3AlSb4", "space_group": "P-43m", "property": "quasiparticle band gap", "method": {"name": "G₀W₀ from r²SCAN, without phonons or spin–orbit coupling, but for the values that name the coupling", "program": "dft", "known_error": "In our tests on 16 semiconductors with heavy atoms, none an oxide, G₀W₀ from r²SCAN missed the measured band gap by 0.2 eV on average without spin–orbit coupling, and by 0.13 with it."}, "notes": ["For the gap with spin–orbit coupling, each band edge is moved as the coupling moves it in r²SCAN.", "The DFT code gives the quasiparticle levels, and our own scripts extrapolate them in plane waves and k-points and interpolate them onto a denser mesh of k-points."], "values": {"band_gap_eV": 0.81, "gap_type": "direct", "valence_top_at": "Γ", "conduction_bottom_at": "Γ", "least_direct_gap_eV": 0.81, "numerical_error_eV": 0.06, "quasiparticle_weight_at_valence_top": 0.76, "quasiparticle_weight_at_conduction_bottom": 0.78, "gap_between_the_same_states_in_r²SCAN_eV": 0.61, "gap_between_the_same_states_with_bare_exchange_eV": 4.8, "band_gap_with_spin_orbit_eV": 0.59, "least_direct_gap_with_spin_orbit_eV": 0.59}, "structure": {"cell": {"a": 6.427}, "sites": [["In", "3c", 0, 0.5, 0.5], ["Al", "1a", 0, 0, 0], ["Sb", "4e", 0.2415, 0.2415, 0.2415]], "relaxed_in": "r²SCAN+rVV10", "starting_structure": "an ordered model of a disordered alloy, made by putting other elements into a structure from the Materials Project or the Crystallography Open Database and relaxing it with the learned potential PET-OMat"}, "ground_state": {"method": "r²SCAN+rVV10", "program": "dft", "energy_above_hull_meV_per_atom": 6, "band_gap_eV": 0.59, "band_gap_with_spin_orbit_eV": 0.38, "magnetic_order": "none"}, "notes_on_the_results": {"notes": ["G₀W₀ starts from r²SCAN without rVV10, whose gap on this structure is 0.61 eV.", "On 128 k-points, with the screening and the empty bands cut off at 100 eV, G₀W₀'s gap is an unconverged 0.93 eV. Extrapolating the mesh, from 54 and 128 points, changes that by +0.02 eV. Extrapolating the basis, by runs with harder PAW files and cutoffs of up to 260 eV on a coarser mesh, and by a remainder that is fitted to higher cutoffs in small cells, changes it by −0.14 eV. The numerical error is about ±0.06 eV, mostly from the basis.", "The remaining notes are on the crystal's structure and ground state.", "Another structure of this formula, one built by analogy with a form of In₃GaSb₄, in space group I-42m, lies 5 meV per atom below the crystal."]}, "run_times": {"this_property": ["G₀W₀@r²SCAN quasiparticle energies with their ground state, 4 runs (8 atoms): from 10 s (2 k-points, 654 bands, 100 eV screening cutoff) to 99 s (32 k-points, 654 bands, 100 eV screening cutoff) on 4 vCPUs, summing to 2.7 min.", "G₀W₀@r²SCAN quasiparticle energies with their ground state, 3 runs (8 atoms): from 31 s (54 k-points, 654 bands, 100 eV screening cutoff) to 93 s (128 k-points, 654 bands, 100 eV screening cutoff) on 16 vCPUs (AMD EPYC), summing to 2.6 min.", "r²SCAN+rVV10 single point with band energies, 2 runs (8 atoms, 5×5×5 k-mesh, bands at 8 k-points): 8 to 9 s each on 4 vCPUs (AMD EPYC).", "r²SCAN single point, 2 runs (8 atoms): 11 s (32 k-points) and 18 s (128 k-points) on 4 vCPUs (Intel Xeon).", "r²SCAN single point with band energies, 2 runs (8 atoms, 5×5×5 k-mesh): 15 s (bands at 14 k-points) and 20 s (bands at 36 k-points) on 4 vCPUs (Intel Xeon).", "r²SCAN+SOC single point with band energies (8 atoms, 54 k-points, with a search for the band edges over many further k-points): 9 s on 16 vCPUs (AMD EPYC).", "Together these used 60 vCPU-minutes."]}}